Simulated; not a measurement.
{"formula": "Sc2O3", "space_group": "Ia-3", "property": "the electronic and static permittivities, Born charges and optical vibrations at Γ", "method": {"name": "the dielectric response, starting from the crystal as relaxed in r²SCAN+D4", "program": "our DFT code", "run_in": "r²SCAN+D4", "as_run": ["Our DFT code calculated the response to a field by perturbation theory in r²SCAN, and the vibrations at Γ from displacements in r²SCAN+D4, for the relaxed crystal."], "by_quantity": ["birefringence: r²SCAN, of the electrons alone, at long wavelengths; in size", "electronic permittivity: r²SCAN", "refractive index: r²SCAN, of the electrons alone, at long wavelengths"], "in_general": "Perturbation theory gives the electronic permittivity and, except in most magnets, the Born charges. Where it can't take the ground state's functional, another stands in. Harmonic vibrations give the ions' part. Against measurements, r²SCAN's electronic permittivity was typically 5% off (HSE06's 2%), at worst 31% high or 66% low, and the top frequency 3%. Across 120 crystals, r²SCAN's static permittivity was typically 4% off below 20, and 21% above. Our DFT code gives the electrons' response and force constants. A repeat uses VASP. Our own scripts take slopes where runs give only forces or Berry phases, impose symmetry and sum rules, find the modes, and apply Gonze and Lee's formulas."}, "notes": ["Our DFT code calculated the response to a field by perturbation theory in r²SCAN, and the vibrations at Γ from displacements in r²SCAN+D4, for the relaxed crystal."], "structure": {"cell": {"a": 9.81}, "sites": [["Sc", "8a", 0, 0, 0], ["Sc", "24d", 0.2859, 0, 0.25], ["O", "48e", 0.0955, 0.1416, 0.6311]], "relaxed_in": "r²SCAN+D4", "starting_structure": "a measured one from the Crystallography Open Database"}, "values": {"electronic_permittivity": "4.26 (in r²SCAN)", "static_permittivity": 15.3, "refractive_index": "2.064 (in r²SCAN)", "birefringence": "0 (in r²SCAN)", "lowest_optical_vibration_at_Γ_in_cm⁻¹": 164, "highest_vibration_at_Γ_without_the_longitudinal_shift_in_cm⁻¹": 674, "highest_vibration_at_Γ_with_the_longitudinal_shift_in_cm⁻¹": 725}, "notes_on_the_results": {"notes": ["Electronic permittivity ε∞, with the ions held: 4.26. Well below the gap and above the vibrations, the mean gives a refractive index of 2.064.", "Born charges in e, as means over directions: Sc1 +3.86 (principal values +2.91, +4.34 and +4.34), Sc2 +3.72 (principal values +3.34, +3.56 and +4.25), O −2.50 (principal values −3.00, −2.32 and −2.19).", "Static permittivity, with the ions free and the cell held: 15.3. Of the 11.1 that the ions add to the mean, 3.43 comes from the vibration at 359 cm⁻¹ (kinetic energy 79% O and 21% Sc), 3.26 from that at 410 cm⁻¹ (72% O and 28% Sc) and 1.52 from that at 333 cm⁻¹ (68% O and 32% Sc). The lowest vibration that adds 0.1 or more is at 253 cm⁻¹ (93% Sc), and adds 0.28. The polar vibrations' mean frequency, weighted by what each adds and taken over inverse squares, is 360 cm⁻¹.", "Optical vibrations at Γ, without the longitudinal shift, run from 164 to 674 cm⁻¹, and number 117. The lowest one's kinetic energy is 86% Sc and 14% O, and the highest one's 90% O and 10% Sc. With the field that a long polar wave brings, the highest frequency in any direction is 725 cm⁻¹, and that vibration's kinetic energy is 70% O and 30% Sc."]}, "run_times": {"this_calculation": ["Our DFT code, r²SCAN+D4 finite-difference Γ-point phonons with their ground state (40 atoms, 3×3×3 k-mesh): 2.8 min on 16 vCPUs (AMD EPYC).", "Our DFT code, r²SCAN DFPT permittivity and Born charges with their ground state (40 atoms, 3×3×3 k-mesh): 1.9 min on 16 vCPUs (Intel Xeon).", "Together these used 75 vCPU-minutes."]}}